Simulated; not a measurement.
{"formula": "CsPbGaSe3", "space_group": "Cmcm", "property": "relaxed structure and formation energy", "method": {"name": "r²SCAN+rVV10", "program": "dft"}, "notes": ["A learned potential took the relaxation's first steps, and DFT finished it. No distortion of lower symmetry was looked for, except any that an order of spins or orbitals brings, so the crystal may be unstable against one.", "The values with spin–orbit coupling rest on a further run, with no atom moved. All the others leave it out. In our tests on four compounds of Pb, formation energies lay 0.12 eV per atom below measured enthalpies on average without the coupling, and 0.03 below with it.", "The hull is built from a list of measured and predicted phases of these elements, in the same method. Most of those were relaxed by a learned potential and then loosely by DFT, which in a few left the potential's cell as it was.", "Without spin–orbit coupling, which lowers free atoms of Tl, Pb, Bi and Po, the cohesive energy is too high.", "A label such as Se1 counts that element's sites, in the structure's order.", "The formation energy is relative to bcc Cs, fcc Pb, α-Ga and trigonal Se.", "Our list of phases has no other structure of this formula, so none was compared."], "caution": "Some of these results are doubtful; see the notes after them.", "structure": {"cell": {"a": 4.176, "b": 15.897, "c": 11.739}, "sites": [["Cs", "4c", 0, 0.2683, 0.25], ["Pb", "4a", 0, 0, 0], ["Ga", "4c", 0, 0.5519, 0.25], ["Se", "4c", 0, 0.9557, 0.25], ["Se", "8f", 0, 0.3716, 0.5771]], "relaxed_in": "r²SCAN+rVV10", "before_relaxation": {"source": "a calculated one from the Open Quantum Materials Database", "space_group": "Cmcm", "cell": {"a": 4.263, "b": 16.278, "c": 11.94}, "sites": [["Cs", "4c", 0, 0.2646, 0.25], ["Pb", "4a", 0, 0, 0], ["Ga", "4c", 0, 0.5493, 0.25], ["Se", "4c", 0, 0.9548, 0.25], ["Se", "8f", 0, 0.3748, 0.5784]]}}, "values": {"formation_energy_eV_per_atom": -0.938, "energy_above_hull_meV_per_atom": 73, "cohesive_energy_eV_per_atom": 3.44, "band_gap_eV": 1.04, "gap_is_direct": false, "least_direct_gap_eV": 1.17, "density_g_per_cm3": 5.51, "volume_Å3_per_atom": 32.47, "magnetic_order": "none", "formation_energy_with_spin_orbit_eV_per_atom": -0.9, "band_gap_with_spin_orbit_eV": 0.95, "least_direct_gap_with_spin_orbit_eV": 1.06, "dimensions_of_bonding": 3, "is_polar": false, "nearest_neighbours_Å": {"Ga–Se": 2.37, "Pb–Se": 3.02, "Cs–Se": 3.64}, "neighbours": {"Cs": "8 Se (2 at 3.64, 4 at 3.66 and 2 at 4.18 Å), 2 Ga at 4.03 Å and 2 Cs at 4.18 Å [1 more Se at 4.97 Å]", "Pb": "6 Se (2 at 3.02 and 4 at 3.06 Å) [PbSe₆ octahedron, angles 82 to 98°]", "Ga": "4 Se (2 at 2.37 and 2 at 2.59 Å) [GaSe₄ tetrahedron, angles 108 to 118°]", "Se1": "2 Ga at 2.59 Å (108° apart), 2 Pb at 3.02 Å and 2 Cs at 3.64 Å", "Se2": "1 Ga at 2.37 Å, 2 Pb at 3.06 Å and 3 Cs (2 at 3.66 and 1 at 4.18 Å)"}, "shortest_distances_of_other_pairs_Å": {"Pb–Ga": 3.69}, "lowest_mixture_of_other_formulas": [{"formula": "CsGaSe2", "space_group": "C2/c", "share_of_atoms": 0.667, "formation_energy_eV_per_atom": -1.182, "structure_is_from": "Alexandria"}, {"formula": "PbSe", "space_group": "Fm-3m", "share_of_atoms": 0.333, "formation_energy_eV_per_atom": -0.669, "structure_is_from": "the Materials Project"}], "energy_above_that_mixture_meV_per_atom": 73}, "notes_on_the_results": {"notes": ["Through its 6 Se, Pb shares edges with 2 Pb and 4 Ga, and corners with 2 Pb (Pb–Se–Pb 153°). Through its 4 Se, Ga shares edges with 4 Pb, and corners with 2 Ga (Ga–Se–Ga 108°). That count leaves out Cs.", "No moments survive from a start with parallel spins.", "The band gap is indirect, from a point near k = (0.18, 0, 0) to the zone-boundary point k = (0, 1, 0). The least direct gap lies at the zone-boundary point k = (0, 1, 0). Here k is in the reciprocal axes of the conventional cell.", "Spin–orbit coupling narrows the gap in r²SCAN+rVV10 little, if at all. In our tests on such compounds of Pb, Bi or Po, that gap was typically 20 to 30% narrower than HSE06's, which may itself be too wide."], "on_the_method": {"known_error": "On compounds with a large volume per atom in our tests, it missed measured formation enthalpies by 0.06 eV per atom and volumes by 1.7% on average. Its competing phases and elements may have used any of our builds. Put on one zero, their energies agreed within 0.13 meV per atom in nine of ten, but about one magnetic run in fifty ended in another state."}}, "run_times": {"relaxation_and_ground_state": ["The learned potential PET-MAD, first guess at the structure, which DFT may not use (12 atoms): 13 s on 4 vCPUs (AMD EPYC).", "r²SCAN+rVV10 single point, 3 runs (12 atoms): from 9 s (20 k-points) to 31 s (120 k-points) on 4 vCPUs (Intel Xeon), summing to 62 s.", "r²SCAN+rVV10 relaxation (12 atoms, 24 k-points, 7 steps): 42 s on 4 vCPUs (Intel Xeon).", "r²SCAN+rVV10 single point with band energies (12 atoms, 24 k-points, bands at 50 k-points): 19 s on 16 vCPUs (Intel Xeon).", "r²SCAN+rVV10 single point with band energies (12 atoms, 24 k-points, bands at 15 k-points): 21 s on 4 vCPUs (Intel Xeon).", "r²SCAN+rVV10+SOC single point with band energies (12 atoms, 20 k-points, bands at 10 k-points): 22 s on 16 vCPUs (Intel Xeon).", "Together these used 20 vCPU-minutes."]}}